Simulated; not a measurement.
{"formula": "AgCuHgGeS4", "space_group": "I-4", "property": "orbital make-up of the electronic states", "method": {"name": "r²SCAN, with Löwdin's projections of the states", "program": "our DFT code", "known_error": "In our tests on 61 crystals, our DFT code and VASP agreed within 0.05 eV on a centre and 1 point on a share nine times in ten, but another choice of orbitals often changes a share by 10 to 60% of itself, and typically moves a centre by 0.1 eV, or by 0.3 for an early metal's d and 0.7 for a metal's p."}, "notes": ["Our DFT code projects the states on free atoms' orbitals, made orthogonal by Löwdin's method, and our own script averages over energy, so counts and shares are approximate.", "A shell's centre is the mean energy of the middle 80% of its filled states, over all its element's atoms, and its marks are the means around their 10% and 90% points. Its count includes its share of the bonds, so a formally empty shell has one too.", "Energies are from the valence-band top, and states are counted down to −12 eV, or −17 for Hg 5d, Ge 4s, Ge 4p and S 3p. A shell may have gaps between its marks, so its centre is a mean and needn't be a level. Weight in a distant band can pull a mark far out, and the centre too.", "The shares of the highest filled and the lowest empty state are means over any states that are degenerate with them. Those within 0.3 eV can differ, since a flatter band nearby can outweigh that state.", "These states are calculated without spin–orbit coupling, which would split Hg 5d.", "The remaining notes are on the crystal's structure and ground state.", "The ground state's two gaps alone don't show whether spin–orbit coupling has inverted the bands.", "r²SCAN puts Cu's and Ag's filled d levels too high, so such a compound's gap is typically 0.6 to 1.1 eV too narrow, and can close."], "caution": "Some of these results are doubtful; see the notes after them.", "structure": {"cell": {"a": 5.632, "c": 10.805}, "sites": [["Ag", "2a", 0, 0, 0], ["Cu", "2b", 0, 0, 0.5], ["Hg", "2c", 0, 0.5, 0.25], ["Ge", "2d", 0, 0.5, 0.75], ["S", "8g", 0.2051, 0.2579, 0.6237]], "relaxed_in": "r²SCAN", "starting_structure": "a calculated one from the Open Quantum Materials Database"}, "values": {"filled_shells": {"Ag 4d": {"electrons_per_atom": 9.8, "centre_eV": -3.44, "lower_mark_eV": -4.8, "upper_mark_eV": -1.7}, "Cu 3d": {"electrons_per_atom": 9.7, "centre_eV": -1.68, "lower_mark_eV": -3.7, "upper_mark_eV": -0.5}, "Hg 5d": {"electrons_per_atom": 10.0, "centre_eV": -7.12, "lower_mark_eV": -7.4, "upper_mark_eV": -5.6}, "Ge 4s": {"electrons_per_atom": 1.2, "centre_eV": -10.79, "lower_mark_eV": -15.0, "upper_mark_eV": -5.8}, "Ge 4p": {"electrons_per_atom": 2.1, "centre_eV": null, "lower_mark_eV": null, "upper_mark_eV": -2.5}, "S 3p": {"electrons_per_atom": 4.8, "centre_eV": -3.7, "lower_mark_eV": -6.7, "upper_mark_eV": -0.9}}, "shares_within_0.3_eV_of_the_valence_band_top_percent": {"S 3p": 50, "Cu 3d": 37, "Ag 4d": 8, "Hg 5d": 1, "Ge 4p": 1, "the rest": 3}, "shares_within_0.3_eV_of_the_conduction_band_bottom_percent": {"S 3p": 27, "Ge 4s": 8, "Cu 3d": 6, "Ag 4d": 1, "Hg 5d": 1, "the rest": 57}, "shares_of_the_highest_filled_state_percent": {"S 3p": 53, "Cu 3d": 35, "Ag 4d": 9, "Hg 5d": 1, "the rest": 2}, "shares_of_the_lowest_empty_state_percent": {"S 3p": 17, "Ge 4s": 10, "Cu 3d": 4, "Ag 4d": 1, "Hg 5d": 1, "the rest": 68}}, "ground_state": {"method": "r²SCAN", "program": "our DFT code", "energy_above_hull_meV_per_atom": 6, "magnetic_order": "none"}, "notes_on_the_results": {"notes": ["Part of Ge 4p lies far down, among the s bands, which pull its lower mark down to −13.7 eV, and can pull its centre too, which comes out at −7.16 eV, so neither is given as a value.", "At the conduction-band bottom the band is so light that few k-points lie near it, so the shares within 0.3 eV of it may be off by 10 points.", "The rest of the states lies in shells that aren't named, such as most elements' outer s, or in no orbital, as between the atoms. At the conduction-band bottom it is so large that the named shells are a poor description. Most metals' empty p shells aren't projected on, so their neighbours' counts and shares take in part of that weight."]}, "run_times": {"this_property": ["Our DFT code, r²SCAN single point with density of states (8 atoms, 6×6×6 k-mesh, 11×11×11 k-mesh for the density of states): 11 s on 16 vCPUs (AMD EPYC)."]}}